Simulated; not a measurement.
{"formula": "BaPd2As2", "space_group": "P4/mmm", "property": "Bader charges", "method": {"name": "r²SCAN, with Bader's analysis of the density", "program": "our DFT code", "known_error": "In our tests on over 100 crystals, our DFT code's and VASP's mean charges of an element differed by 0.01 e in the median, and by about 0.3 e at most, in perchlorates, where our DFT code's match a calculation with all the electrons."}, "notes": ["A Bader charge is not an oxidation state: in a salt it's usually smaller, and in an alloy it also counts how the atoms share the space.", "Our own script averages the atoms' charges, and gives any maximum of the density on a bond between two like atoms of a non-metal or metalloid to those atoms.", "Electrons between the atoms, as in an electride, count as an atom's unless the density has a maximum there."], "structure": {"cell": {"a": 4.376, "c": 5.822}, "sites": [["Ba", "1a", 0, 0, 0], ["Pd", "2e", 0, 0.5, 0.5], ["As", "2h", 0.5, 0.5, 0.2729]], "relaxed_in": "r²SCAN", "starting_structure": "a calculated one from the Materials Project"}, "values": {"mean_charges_e": {"Ba": 1.37, "Pd": -0.24, "As": -0.45}, "mean_basin_volumes_Å3": {"Ba": 26.2, "Pd": 20.3, "As": 22.3}}, "ground_state": {"method": "r²SCAN", "program": "our DFT code", "energy_above_hull_meV_per_atom": 0, "magnetic_order": "none"}, "run_times": {"this_property": ["Our DFT code, r²SCAN single point with Bader charges (5 atoms, 768 k-points): 12 s on 4 vCPUs (AMD EPYC)."]}}